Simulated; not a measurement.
{"formula": "ScCoBN", "space_group": "P4/nmm", "property": "magnetic ground state among collinear orders", "method": {"name": "r²SCAN", "program": "dft", "known_error": "On metals of V to Ni other than oxides and halides in our tests, it told rightly whether a magnet has a net moment or is an antiferromagnet in 82 of 96, made strong magnets' net moments 14% too large on average, and gave moments to 13 of 22 that have no magnetic order. Its competing phases and elements may have used any of our builds. Put on one zero, their energies agreed within 0.13 meV per atom in nine of ten, but about one magnetic run in fifty ended in another state."}, "notes": ["The moments are spins alone, and a site's is that within a sphere whose radius is about 0.4 of its atom's shortest bond.", "Moments that are too large can reverse the polarisation's sign, as they do in iron.", "In our tests r²SCAN made most magnetic metals' net moments too large, a few by over half. A weak moment can be several times too large, and even a large one may not be real."], "caution": "Some of these results are doubtful; see the notes after them.", "values": {"magnetic_order": "ferromagnetic", "kind_of_order_is_decided_in_this_method": false, "net_moment_μB_per_formula_unit": 0.09, "magnetisation_T": 0.026, "site_moments_μB": {"Co": 0.12}, "spin_polarisation_at_fermi_level_percent": -18, "list_of_orders": [{"order": "parallel spins", "energy_meV_per_magnetic_atom": 0}, {"order": "no moments", "energy_meV_per_magnetic_atom": 0.8}]}, "structure": {"origin_choice": 2, "cell": {"a": 3.305, "c": 7.265}, "sites": [["Sc", "2c", 0.25, 0.25, 0.3419], ["Co", "2a", 0.75, 0.25, 0], ["B", "2c", 0.25, 0.25, 0.8409], ["N", "2c", 0.25, 0.25, 0.6366]], "relaxed_in": "r²SCAN", "starting_structure": "a calculated one from the Alexandria database"}, "ground_state": {"method": "r²SCAN", "program": "dft", "energy_above_hull_meV_per_atom": 75}, "notes_on_the_results": {"notes": ["By their coarse meshes of k-points, the list's energies can be several meV off.", "The polarisation is averaged over about 0.1 eV, and is negative since it favours the minority spin.", "The magnetic order is undecided, since the lowest states are too close to rank with confidence. The values are for one of them. DFT often gives a metal weak moments that the real one lacks, so this one's may not be real.", "No state is clearly lower than this one, of those found from seven collinear starts. The list's distances and energies, per Co, are from rougher runs with fewer k-points, on the structure relaxed from parallel spins. With the full k-points, and relaxed only where that promised a gain, the best other state lies 0.5 meV per Co higher. One rougher run, whose opposed spins are slight within the atomic spheres, ended 0.1 meV per Co below parallel spins, and isn't counted among the other states."]}}